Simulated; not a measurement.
{"formula": "RbLiF2", "space_group": "C2/c", "property": "electric field gradients and quadrupole couplings", "method": {"name": "r²SCAN", "program": "dft", "known_error": "In our tests on 74 crystals, 83 quadrupole couplings of various elements lay typically 10% from the measured ones, and within 25% four times in five, though small ones can be far off."}, "notes": ["The gradients are for atoms at rest. Vzz is the tensor's principal value of largest size. A coupling is the size of eQVzz/h, for the isotope's tabulated quadrupole moment Q (Stone, IAEA, INDC(NDS)-0833, 2021). A site's number counts its element's sites in the structure's order.", "The remaining notes are on the crystal's structure and ground state.", "The gap of a halide in r²SCAN is typically 25 to 35% too narrow, by our tests."], "caution": "Some of these results are doubtful; see the notes after them.", "values": {"sites": {"Rb": {"Vzz_1e21_V_per_m2": 3.81, "asymmetry": 0.9, "isotope": "87Rb", "quadrupole_coupling_size_MHz": 12.3, "highest_NQR_line_MHz": 6.92}, "Li": {"Vzz_1e21_V_per_m2": 0.09, "asymmetry": 0.6, "Vzz_axis": "at 82° to its shortest bond (to F)", "isotope": "7Li", "quadrupole_coupling_size_MHz": 0.087, "highest_NQR_line_MHz": 0.046}, "F1": {"Vzz_1e21_V_per_m2": -0.4, "asymmetry": 0.94}, "F2": {"Vzz_1e21_V_per_m2": 0.69, "asymmetry": 0.94}, "F3": {"Vzz_1e21_V_per_m2": 0.55, "asymmetry": 0.8}}}, "structure": {"cell": {"a": 5.784, "b": 11.101, "c": 7.797, "beta": 96.1}, "sites": [["Rb", "8f", 0.2322, 0.0909, 0.4319], ["Li", "8f", 0.2429, 0.1982, 0.8608], ["F", "4e", 0, 0.3139, 0.25], ["F", "4e", 0, 0.8862, 0.25], ["F", "8f", 0.2096, 0.3607, 0.9159]], "relaxed_in": "r²SCAN", "starting_structure": "a calculated one from the Materials Project"}, "ground_state": {"method": "r²SCAN", "program": "dft", "energy_above_hull_meV_per_atom": 4, "magnetic_order": "none"}, "notes_on_the_results": {"notes": ["Where the asymmetry is near 1, Vzz's sign and axis say little."]}, "run_times": {"this_property": ["r²SCAN single point with electric field gradients (16 atoms, 160 k-points): 6 s on 16 vCPUs (AMD EPYC)."]}}